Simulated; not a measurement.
{"formula": "In6AsO12", "space_group": "R-3", "property": "orbital make-up of the electronic states", "method": {"name": "r²SCAN, with Löwdin's projections of the states", "program": "our DFT code", "known_error": "In our tests on 61 crystals, our DFT code and VASP agreed within 0.05 eV on a centre and 1 point on a share nine times in ten, but another choice of orbitals often changes a share by 10 to 60% of itself, and typically moves a centre by 0.1 eV, or by 0.3 for an early metal's d and 0.7 for a metal's p."}, "notes": ["Our DFT code projects the states on free atoms' orbitals, made orthogonal by Löwdin's method, and our own script averages over energy, so counts and shares are approximate.", "A shell's centre is the mean energy of the middle 80% of its filled states, over all its element's atoms, and its marks are the means around their 10% and 90% points. Its count includes its share of the bonds, so a formally empty shell has one too.", "What a shell has below the lowest energy that is counted, as in the 2s bands of N, O and F, is left out, so its count can be short.", "Energies are from the Fermi level, and states are counted down to −12 eV, or −17 for In 5s and As 4s. A shell may have gaps between its marks, so its centre is a mean and needn't be a level. Weight in a distant band can pull a mark far out, and the centre too.", "Densities of states are of both spins, and are converged to about 5%, except beside narrow peaks and in dips. Those at the Fermi level are averaged over about 0.1 eV, so beside a steep edge they take in its tail.", "The rest of the states lies in shells that aren't named, such as most elements' outer s, or in no orbital, as between the atoms.", "These states are calculated without spin–orbit coupling, which would split In 5p.", "The remaining notes are on the crystal's structure and ground state.", "r²SCAN can give a metal moments that are too large, or that the real one lacks, and can choose the wrong order."], "caution": "The crystal's structure or ground state is in some doubt; see the notes after the results.", "structure": {"cell": {"a": 9.364, "c": 8.964}, "sites": [["In", "18f", 0.0423, 0.2552, 0.6486], ["As", "3a", 0, 0, 0], ["O", "18f", 0.0256, 0.2237, 0.399], ["O", "18f", 0.0357, 0.181, 0.8887]], "relaxed_in": "r²SCAN", "starting_structure": "a calculated one from the Alexandria database"}, "values": {"filled_shells": {"In 5s": {"electrons_per_atom": 0.5, "centre_eV": -4.66, "lower_mark_eV": -6.0, "upper_mark_eV": -2.8}, "In 5p": {"electrons_per_atom": 0.7, "centre_eV": -2.96, "lower_mark_eV": -5.1, "upper_mark_eV": -1.3}, "As 4s": {"electrons_per_atom": 0.7, "centre_eV": -8.87, "lower_mark_eV": -10.1, "upper_mark_eV": -7.8}, "As 4p": {"electrons_per_atom": 1.2, "centre_eV": -4.97, "lower_mark_eV": -5.8, "upper_mark_eV": -3.0}, "O 2p": {"electrons_per_atom": 4.9, "centre_eV": -2.13, "lower_mark_eV": -5.0, "upper_mark_eV": -0.3}}, "states_at_the_fermi_level_per_eV_per_atom": 0.47, "mean_states_per_eV_per_atom_in_ranges_from_the_fermi_level": {"−1.5 to 0 eV": 0.92, "−0.3 to 0 eV": 0.94, "0 to 0.3 eV": 0.18, "0 to 1.5 eV": 0.035}, "shares_at_the_fermi_level_percent": {"O 2p": 96, "the rest": 3}, "states_at_the_fermi_level_per_eV_per_atom_of_its_element": {"In 5s": 0.003, "In 5p": 0.007, "As 4s": 0.001, "As 4p": 0.002, "O 2p": 0.72}}, "ground_state": {"method": "r²SCAN", "program": "our DFT code", "energy_above_hull_meV_per_atom": 85, "magnetic_order": "ferromagnetic", "kind_of_order_is_decided_in_this_method": false}, "notes_on_the_results": {"notes": ["Within 1.5 eV of the Fermi level the density of states, per eV and atom and averaged over about 0.1 eV, is highest (1.13) at −0.45 eV. It stays above half of that from −2.68 to −0.03 eV, which reaches beyond those 1.5 eV. Within 1.5 eV of the Fermi level it is lowest (0.000) at +1.15 eV.", "The remaining notes are on the crystal's structure and ground state.", "The magnetic order is undecided, since a rougher run with opposed spins, which are slight within the atomic spheres, ended near or below parallel spins and wasn't followed up.", "The ground state's Fermi level lies about 0.1 eV below a gap of about 1.9 eV, with 1 hole between them for every 19 atoms. The crystal's carriers and moments are those of holes in its anions' p bands. A functional without exact exchange spreads such holes too far, and so can a hybrid on the same symmetric structure. A real crystal would probably trap them, on single anions or in bonds between two, and not be a magnetic metal."]}, "run_times": {"this_property": ["Our DFT code, r²SCAN single point with density of states (19 atoms, 6×6×6 k-mesh, 11×11×11 k-mesh for the density of states, spin-polarised): 79 s on 16 vCPUs (AMD EPYC)."]}}